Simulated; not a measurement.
{"formula": "TiV2Al", "space_group": "F-43m", "property": "magnetocrystalline anisotropy and orbital moments", "method": {"name": "r²SCAN with spin–orbit coupling, by second variation with a local stand-in for r²SCAN's exchange–correlation kernel in the spins' response", "program": "dft", "known_error": "We haven't tested its orbital moments against measurements."}, "notes": ["Orbital moments are means over a site's atoms, within atomic spheres, in second variation, and positive where parallel to the atom's spin.", "The finest k-mesh has 729 points, with 46 empty bands and a smearing of 0.1 eV.", "The remaining notes are on the crystal's structure and ground state.", "r²SCAN can give a metal moments that are too large, or that the real one lacks, and can choose the wrong order.", "r²SCAN's large moments on V made several metals' volumes over 5% too large in our tests."], "structure": {"cell": {"a": 6.24}, "sites": [["Ti", "4a", 0, 0, 0], ["V", "4b", 0.5, 0.5, 0.5], ["V", "4c", 0.25, 0.25, 0.25], ["Al", "4d", 0.75, 0.75, 0.75]], "relaxed_in": "r²SCAN", "starting_structure": "a calculated one from the Open Quantum Materials Database"}, "values": {"anisotropy_constant_MJ_per_m3": null, "orbital_moments_μB": {"spins along a": {"Ti": -0.006, "V1": -0.024, "V2": -0.017}}}, "ground_state": {"method": "r²SCAN", "program": "dft", "energy_above_hull_meV_per_atom": 35, "magnetic_order": "ferrimagnetic"}, "notes_on_the_results": {"notes": ["In the calculated order, spins are opposed in all of the V1–V2 pairs at 2.70 Å. An element's sites are numbered as they come in the structure. The real crystal's pattern can be another.", "Spin–orbit coupling is added to the collinear state by second variation. In r²SCAN the spin moments within atomic spheres are Ti −0.52, V1 2.02, V2 −1.45 μB.", "The crystal and its order are cubic, so to second order in the coupling no direction is favoured. The fourth-order constant that is left isn't calculated. In a metal it is usually some hundredths of a MJ/m³, but can be much more where an atom has a large orbital moment."]}, "run_times": {"this_property": ["r²SCAN single point with force-theorem magnetic anisotropy (4 atoms, 9×9×9 k-mesh, spin-polarised): 44 s on 4 vCPUs (Intel Xeon)."]}}